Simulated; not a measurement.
{"formula": "Ti4SnTe8", "space_group": "R-3m", "property": "relaxed structure and formation energy", "method": {"name": "r²SCAN+rVV10", "program": "dft", "known_error": "On compounds with a large volume per atom in our tests, it missed measured formation enthalpies by 0.06 eV per atom and volumes by 1.7% on average. Its competing phases and elements may have used any of our builds. Put on one zero, their energies agreed within 0.13 meV per atom in nine of ten, but about one magnetic run in fifty ended in another state."}, "notes": ["A learned potential took the relaxation's first steps, and DFT finished it. No distortion of lower symmetry was looked for, except any that an order of spins or orbitals brings, so the crystal may be unstable against one.", "The values with spin–orbit coupling rest on a further run, with no atom moved and the spins started along c. All the others leave it out.", "The hull is built from a list of measured and predicted phases of these elements, in the same method. Most of those were relaxed by a learned potential and then loosely by DFT, which in a few left the potential's cell as it was.", "In our tests the cohesive energies of 22 transition metals missed by 0.4 eV per atom on average, and a compound carries its elements' errors in proportion.", "The states at the Fermi level are averaged over about 0.1 eV.", "A label such as Ti1 counts that element's sites, in the structure's order.", "The formation energy is relative to ω-Ti (lower in r²SCAN+rVV10 than its usual form), grey Sn and trigonal Te.", "Our list of phases has no other structure of this formula, so none was compared.", "r²SCAN+rVV10 can give a metal moments that are too large, or that the real one lacks, and can choose the wrong order."], "caution": "Some of these results are doubtful; see the notes after them.", "structure": {"cell": {"a": 7.724, "c": 22.218}, "sites": [["Ti", "3a", 0, 0, 0], ["Ti", "9e", 0.5, 0, 0], ["Sn", "3b", 0, 0, 0.5], ["Te", "6c", 0, 0, 0.2577], ["Te", "18h", 0.1645, 0.8355, 0.0756]], "relaxed_in": "r²SCAN+rVV10", "before_relaxation": {"source": "a calculated one from the Alexandria database", "space_group": "R-3m", "cell": {"a": 7.642, "c": 23.378}, "sites": [["Ti", "3a", 0, 0, 0], ["Ti", "9e", 0.5, 0, 0], ["Sn", "3b", 0, 0, 0.5], ["Te", "6c", 0, 0, 0.2603], ["Te", "18h", 0.1657, 0.8343, 0.0734]]}}, "values": {"formation_energy_eV_per_atom": -0.702, "energy_above_hull_meV_per_atom": 64, "cohesive_energy_eV_per_atom": 4.02, "band_gap_eV": 0.0, "states_at_fermi_level_per_eV_per_atom": 0.56, "unenhanced_sommerfeld_coefficient_mJ_per_K2_per_mol_of_atoms": 1.32, "density_g_per_cm3": 5.78, "volume_Å3_per_atom": 29.43, "magnetic_order": "ferromagnetic", "kind_of_order_is_decided_in_this_method": false, "net_moment_μB_per_formula_unit": 2.12, "formation_energy_with_spin_orbit_eV_per_atom": -0.695, "band_gap_with_spin_orbit_eV": 0.0, "states_at_fermi_level_with_spin_orbit_per_eV_per_atom": 0.59, "dimensions_of_bonding": 3, "is_polar": false, "nearest_neighbours_Å": {"Ti–Te": 2.77, "Sn–Te": 3.03}, "neighbours": {"Ti1": "6 Te at 2.77 Å [TiTe₆ octahedron, angles 87 to 93°]", "Ti2": "6 Te (2 at 2.79 and 4 at 2.80 Å) [TiTe₆ octahedron]", "Sn": "6 Te at 3.03 Å [SnTe₆ octahedron, angles 80 to 100°]", "Te1": "3 Ti at 2.79 Å", "Te2": "3 Ti (1 at 2.77 and 2 at 2.80 Å) and 1 Sn at 3.03 Å"}, "shortest_distances_of_other_pairs_Å": {"Ti–Ti": 3.86}, "lowest_mixture_of_other_formulas": [{"formula": "TiTe2", "space_group": "P-3m1", "share_of_atoms": 0.923, "formation_energy_eV_per_atom": -0.83, "structure_is_from": "the Materials Project"}, {"formula": "Sn", "share_of_atoms": 0.077}], "energy_above_that_mixture_meV_per_atom": 64}, "notes_on_the_results": {"notes": ["Through its 6 Te, Ti1 shares edges with 6 Ti, and corners with 6 Sn. Through its 6 Te, Ti2 shares edges with 6 Ti and 2 Sn. Through its 6 Te, Sn shares edges with 6 Ti, and corners with 6 Ti.", "The magnetic order is undecided, since the lowest states are too close to rank with confidence."]}, "run_times": {"relaxation_and_ground_state": ["The learned potential PET-MAD, first guess at the structure, which DFT may not use (13 atoms): 13 s on 4 vCPUs (AMD EPYC).", "r²SCAN+rVV10 single point, 2 runs (13 atoms): 14 s (5×5×5 k-mesh, light settings) and 19 s (25 k-points, spin-polarised) on 4 vCPUs (AMD EPYC).", "r²SCAN+rVV10 single point, 11 runs (spin-polarised): from 8 s (13 atoms, 5×5×5 k-mesh, light settings) to 56 s (26 atoms, 200 k-points) on 16 vCPUs (AMD EPYC), summing to 4.5 min.", "r²SCAN+rVV10 relaxation (13 atoms, 100 k-points, spin-polarised, 6 steps): 27 s on 16 vCPUs (AMD EPYC).", "r²SCAN+rVV10 single point (13 atoms, 5×5×5 k-mesh, spin-polarised, light settings): 4.5 min on 16 vCPUs (AMD EPYC).", "r²SCAN+rVV10 single point with band energies (13 atoms, 400 k-points, bands at 90 k-points, spin-polarised): 54 s on 16 vCPUs (AMD EPYC).", "r²SCAN+rVV10 single point with density of states (13 atoms, 4×4×4 k-mesh, 8×8×8 k-mesh for the density of states, spin-polarised): 18 s on 16 vCPUs (AMD EPYC).", "r²SCAN+rVV10+SOC single point with density of states (13 atoms, 4×4×4 k-mesh, 8×8×8 k-mesh for the density of states): 64 s on 16 vCPUs (AMD EPYC).", "Together these used 3.2 vCPU-hours."]}}